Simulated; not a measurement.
{"formula": "Sr2Bi2O2Se3", "space_group": "C2/m", "property": "vacancy", "of": {"defect": "O vacancy", "charge": 0}, "method": {"name": "r²SCAN supercell, relaxed in a fixed cell", "program": "dft", "known_error": "In 25 pure metals the vacancy's energy was 0.3 eV from the measured one on average and up to 1.1 eV off, and O's in twelve oxides 0.8 eV and up to 1.9; no alloy or metallic compound was checked, and of magnetic compounds only two oxides, whose O vacancies were 0.3 and 0.9 eV too high."}, "notes": ["It is in a supercell of 72 atoms that repeats every 12.6 Å.", "In the compound the chemical potential of O is at most its element's, and wherever it is lower, the vacancy costs less by as much.", "Only the neutral defect was calculated, though in a crystal with a gap a charged one may cost less.", "The values leave out spin–orbit coupling.", "The remaining notes are on the crystal's structure and ground state.", "Without spin–orbit coupling, the gap in r²SCAN of a compound of Pb, Bi or Po can be far wider than the real one, as it is in PbTe and Bi₂Te₃.", "With spin–orbit coupling a gap in r²SCAN is usually too narrow, so it needn't be nearer the real one than the gap without."], "structure": {"cell": {"a": 13.566, "b": 4.101, "c": 9.581, "beta": 123.17}, "sites": [["Sr", "4i", 0.1069, 0, 0.3977], ["Bi", "4i", 0.3086, 0, 0.8624], ["O", "4i", 0.3126, 0, 0.6479], ["Se", "2a", 0, 0, 0], ["Se", "4i", 0.3714, 0, 0.2858]], "relaxed_in": "r²SCAN", "starting_structure": "a measured one from the Crystallography Open Database"}, "values": {"formation_energy_with_its_atom_put_in_its_element_eV": 3.86, "the_same_with_no_atom_moved_eV": 4.25, "element_as": "O₂ molecules", "change_of_net_moment_muB": 0.0}, "ground_state": {"method": "r²SCAN", "program": "dft", "energy_above_hull_meV_per_atom": 0, "magnetic_order": "none"}, "notes_on_the_results": {"notes": ["Relaxing moves the nearest atoms: 1 Bi by 0.18 Å inwards; 3 Sr by 0.14 Å outwards on average.", "The crystal's gap in r²SCAN is 1.48 eV, and the vacancy leaves 2.0 electrons in it, about 0.4 eV above the valence band.", "A learned potential (PET-OMat) gave DFT its first guess, and found no other low minimum by pushing the atoms around this vacancy.", "The remaining notes are on the crystal's structure and ground state.", "The crystal's relaxation began in space group P2_1/c with 18 atoms in the primitive cell, and ended within 0.03 Å of the higher symmetry of space group C2/m."]}, "run_times": {"this_property": ["The learned potential PET-OMat, relaxations of a supercell with a vacancy (71 atoms, 1 defect position): 39 s on 16 vCPUs (AMD EPYC).", "r²SCAN relaxation in a fixed cell, 2 runs (4 k-points, 6 steps): 29 s (72 atoms) and 35 s (71 atoms) on 16 vCPUs (AMD EPYC).", "r²SCAN single point, 4 runs (71 atoms): from 22 s (4 k-points) to 44 s (4 k-points, spin-polarised) on 16 vCPUs (AMD EPYC), summing to 2.4 min.", "r²SCAN single point, 2 runs (9 atoms): 12 s (32 k-points) and 20 s (96 k-points) on 4 vCPUs (AMD EPYC).", "Together these used 67 vCPU-minutes.", "Its runs, timed or not, include those on the perfect crystal, but not any shared ones behind its element's energy."]}}